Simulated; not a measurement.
{"formula": "Cs12O3Cl5", "space_group": "P-62m", "property": "band gap", "method": {"name": "HSE06, without phonons or spin–orbit coupling", "program": "dft", "known_error": "In our tests HSE06 left no gap in two magnets that are measured to have one of about 1 eV or more."}, "notes": ["The calculation keeps the crystal's symmetry, so it could miss a gap that needs orbitals or charges to order, or atoms to pair.", "The remaining notes are on the crystal's structure and ground state.", "Without a U, r²SCAN+rVV10 can turn an insulating oxide or halide with moments into a metal.", "r²SCAN+rVV10 can give a metal moments that are too large, or that the real one lacks, and can choose the wrong order."], "caution": "The crystal's structure or ground state is in some doubt; see the notes after the results.", "structure": {"cell": {"a": 13.809, "c": 4.575}, "sites": [["Cs", "3f", 0.1851, 0, 0], ["Cs", "3f", 0.4635, 0, 0], ["Cs", "6k", 0.2104, 0.7716, 0.5], ["O", "3g", 0.3401, 0, 0.5], ["Cl", "2c", "1/3", "2/3", 0], ["Cl", "3f", 0.711, 0, 0]], "relaxed_in": "r²SCAN+rVV10", "starting_structure": "a calculated one from the Alexandria database"}, "values": {"band_gap_eV": 0.0}, "ground_state": {"method": "r²SCAN+rVV10", "program": "dft", "energy_above_hull_meV_per_atom": 32, "band_gap_eV": 0.0, "magnetic_order": "ferromagnetic", "kind_of_order_is_decided_in_this_method": false}, "notes_on_the_results": {"notes": ["The valence and conduction bands overlap, by at least 0.33 eV.", "It isn't counted as a half-metal in HSE06: the majority spin has a gap of 0.17 eV, but the Fermi level lies at or beyond its lower edge.", "The remaining notes are on the crystal's structure and ground state.", "The magnetic order is undecided, since no order with opposed spins was tried."]}, "run_times": {"this_property": ["HSE06 single point with band energies (20 atoms, 24 k-points, bands at 4 k-points, spin-polarised): 2.7 min on 32 vCPUs (Intel Xeon)."]}}